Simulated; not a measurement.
{"formula": "CsOs2O6", "space_group": "Fd-3m", "property": "relaxed structure and ground state", "method": {"name": "AM05", "program": "VASP 6.6.1", "in_general": "The crystal is relaxed with density functional theory in VASP, a plane-wave PAW code, using AM05, a GGA functional, with spin. DFT starts from a learned potential's guess (PET-MAD or PET-OMat) where that lies near the starting structure, and from the starting structure too where the guess goes far. A few collinear magnetic orders are tried wherever a moment survives, and the relaxation keeps the starting symmetry unless such an order lowers it. All this is at 0 K, for perfectly ordered crystals, without zero-point energy, spin–orbit coupling, a Hubbard U or long-range dispersion forces. VASP gives the energies, forces and stresses, and our own optimiser moves the atoms and the cell, with the stress corrected for the finite cutoff."}, "values": {"volume_Å3_per_atom": 14.54, "density_g_per_cm3": 7.73, "band_gap_eV": 0.0, "magnetic_order": "none"}, "structure": {"origin_choice": 2, "cell": {"a": 10.154}, "sites": [["Cs", "8a", 0.125, 0.125, 0.125], ["Os", "16d", 0.5, 0.5, 0.5], ["O", "48f", 0.4368, 0.125, 0.125]], "relaxed_in": "AM05", "starting_structure": "a calculated one from the Materials Project", "before_relaxation": {"space_group": "Fd-3m", "origin_choice": 2, "cell": {"a": 10.191}, "sites": [["Cs", "8a", 0.125, 0.125, 0.125], ["Os", "16d", 0.5, 0.5, 0.5], ["O", "48f", 0.436, 0.125, 0.125]]}}, "notes_on_the_results": {"notes": ["Relaxed CsOs₂O₆: space group Fd-3m, 18 atoms in the primitive cell, 14.54 Å³ per atom, 7.73 g/cm³", "Neighbours: Cs has 18 O (6 at 3.17 and 12 at 3.64 Å). Os has 6 O at 1.91 Å [OsO₆ octahedron]. O has 2 Os at 1.91 Å (141° apart) and 3 Cs (1 at 3.17 and 2 at 3.64 Å). The shortest Os–Os distance is 3.59 Å.", "Elemental O couldn't be calculated in AM05, so there is no formation energy.", "Magnetism: no moments. No lower state came from starting with parallel or opposed spins.", "Band gap (AM05): none, so it is a metal. The density of states at the Fermi level, averaged over about 0.1 eV, is 0.31 per eV per atom."]}, "run_times": {"this_calculation": ["VASP, AM05 single point, 7 runs: from 22 s (18 atoms, 4×4×4 k-mesh, light settings) to 5.7 min (36 atoms, 32 k-points, spin-polarised, light settings) on 32 vCPUs (AMD EPYC), summing to 14 min.", "The learned potential PET-OMat, finite-difference Hessian to precondition DFT's relaxation (18 atoms): 9 s on 4 vCPUs (AMD EPYC).", "VASP, AM05 relaxation (18 atoms, 5×5×5 k-mesh, 3 steps): 2.2 min on 32 vCPUs (AMD EPYC).", "VASP, AM05 single point with band energies (18 atoms, 6×6×6 k-mesh, bands at 32 k-points): 1.9 min on 32 vCPUs (AMD EPYC).", "Together these used 9.8 vCPU-hours."]}}